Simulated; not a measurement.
{"formula": "FePd12Cu6", "space_group": "R-3", "property": "Bader charges", "method": {"name": "r²SCAN, with Bader's analysis of the density", "program": "our DFT code", "known_error": "In our tests on over 100 crystals, our DFT code's and VASP's mean charges of an element differed by 0.01 e in the median, and by about 0.3 e at most, in perchlorates, where our DFT code's match a calculation with all the electrons."}, "notes": ["A Bader charge is not an oxidation state: in a salt it's usually smaller, and in an alloy it also counts how the atoms share the space.", "Our own script averages the atoms' charges, and gives any maximum of the density on a bond between two like atoms of a non-metal or metalloid to those atoms.", "Electrons between the atoms, as in an electride, count as an atom's unless the density has a maximum there.", "The remaining notes are on the crystal's structure and ground state.", "r²SCAN puts the magnetic metals Cr, Fe and Co too low in energy beside many of their compounds, so one that has been made can seem unstable, most of all where that element is among its competing phases.", "r²SCAN can give a metal moments that are too large, or that the real one lacks, and can choose the wrong order."], "values": {"mean_charges_e": {"Fe": 0.87, "Pd": -0.2, "Cu": 0.25}, "mean_basin_volumes_Å3": {"Fe": 10.5, "Pd": 15.3, "Cu": 11.4}}, "structure": {"cell": {"a": 11.725, "c": 6.622}, "sites": [["Fe", "3a", 0, 0, 0], ["Pd", "18f", 0.0148, 0.141, 0.6669], ["Pd", "18f", 0.0683, 0.561, 0.6706], ["Cu", "18f", 0.0348, 0.2811, 0.3307]], "relaxed_in": "r²SCAN", "starting_structure": "a calculated one from the Alexandria database"}, "ground_state": {"method": "r²SCAN", "program": "our DFT code", "energy_above_hull_meV_per_atom": 31, "magnetic_order": "ferromagnetic"}, "run_times": {"this_property": ["Our DFT code, r²SCAN single point with Bader charges (19 atoms, 8×8×8 k-mesh, spin-polarised): 4.0 min on 16 vCPUs (Intel Xeon)."]}}